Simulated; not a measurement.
{"molecule": "ScMe2", "what": "The cross section and rate for the ionisation of dimethylscandium by electrons, with its polarisability, in the gas", "formula": "C2H6Sc", "ligands": {"Me": "methyl"}, "about": "Each species is calculated as one molecule in vacuum, in its lowest form found. Molecules are chosen to fill series, and some have never been made.", "series": ["The ions of MMe2, in the gas", "The ions of ScX2, in the gas", "The ions of ScMeₙ, in the gas"], "method": {"structure": "The lowest form found of the neutral, a doublet, from starts that the learned potential OrbMol-v2 proposed. It was relaxed in ωB97X-D3(BJ), in PySCF.", "cross_section": "The binary-encounter-Bethe (BEB) model of Kim and Rudd (Phys. Rev. A 50, 3954), a formula with no fitted constant, on the binding and kinetic energies of Hartree–Fock orbitals from PySCF 2.15.1. Those are in def2-TZVP. The level with the largest share (90%) of the orbital that ωB97X-D3(BJ)'s ion lacks is moved to ωB97M-V's vertical ionisation energy, as is any that lies above that, and the others keep Hartree–Fock's energies, which are often too deep. The rates depend strongly on those levels, so they're rougher than the peak. It's the total over all the ions that a collision gives, but leaves out excitation followed by autoionisation. Orbitals of like energies are listed together. Atoms beyond Ne have that basis uncontracted, and SBKJC core potentials, after Huo and Kim (Chem. Phys. Lett. 319, 576). Ionisation from those cores is left out.", "on_G₀W₀'s_levels": "The same sum, on ωB97X-D3(BJ)'s orbitals in that basis, with their binding energies from PySCF's G₀W₀ (density-fitted, by analytic continuation), and with no level moved. Each estimates a band of the photoelectron spectrum, without spin–orbit coupling, though beyond about 20 eV a real band often breaks up into satellites. Levels that DFT puts deeper than 40 eV only keep DFT's energies, and are marked so. A level's make-up is Löwdin's, in the free atoms' orbitals. Each spin has levels of its own, which only roughly stand for the ion's multiplets.", "dipole_and_polarisability": "ωB97M-V without its VV10 term, in PySCF, with all electrons in x2c-TZVPPall and diffuse functions. The polarisability is the electronic part alone, from the dipole in small static fields."}, "checks_against_measurements": ["On 1 measured peak cross section of a transition metal's compound, BEB on Hartree–Fock's levels is off by 0.30 Å² (2.0%), but that is too few to judge. BEB on G₀W₀'s levels is off by 9.7%.", "The rates, and the cross sections away from the peak, aren't checked.", "On 23 measured first photoelectron bands of transition metals' compounds (mostly closed shells), G₀W₀ is off by a mean of 0.25 eV (2.6%) and at most 0.7 eV, which passes the limit of 5% that was set beforehand. Their deeper levels aren't checked.", "On 16 measured polarisabilities (of hydrides, halides, three metallocenes and OsO4), ωB97M-V is off by a mean of 0.31 Å³ (3.6%), which passes the limit of 6% that was set beforehand, as do its trends. It had no case like this one, so this counts as unchecked."], "vertical_ionisation_energy_eV": {"ωB97M-V": 6.12, "PBE0-D3(BJ)": 6.15, "r²SCAN-D4": 6.1, "B2GP-PLYP-D3(BJ)": 6.17, "CCSD(T)": 6.18}, "Hartree–Fock_orbitals_[binding_eV,kinetic_eV,electrons]": [[6.6, 21.7, 1, "moved to the ionisation energy"], [9.8, 35.3, 2], [10.5, 29.2, 2], [14.1, 24.8, 6], [14.2, 24.3, 2], [24.2, 32.7, 4], [44.2, 57.2, 5], [44.7, 57.1, 1], [72.0, 32.6, 2], [303.8, 435.9, 4]], "BEB_cross_section_Å²": {"8 eV": 0.518, "10 eV": 1.02, "12 eV": 1.84, "15 eV": 3.19, "20 eV": 5.74, "30 eV": 8.74, "50 eV": 10.7, "70 eV": 10.9, "100 eV": 10.4, "200 eV": 7.97, "500 eV": 4.58, "1000 eV": 2.76}, "its_peak": {"eV": 64, "Å²": 11.0}, "BEB_rate_coefficient_for_Maxwellian_electrons_m³_per_s": {"kT = 2 eV": {"value": 1.3e-15, "with_the_methods'_highest_and_lowest_ionisation_energies": [1.3e-15, 1.4e-15]}, "kT = 3 eV": {"value": 6e-15, "with_the_methods'_highest_and_lowest_ionisation_energies": [5.8e-15, 6e-15]}, "kT = 5 eV": {"value": 2.5e-14, "with_the_methods'_highest_and_lowest_ionisation_energies": [2.5e-14, 2.5e-14]}, "kT = 10 eV": {"value": 9.8e-14, "with_the_methods'_highest_and_lowest_ionisation_energies": [9.7e-14, 9.8e-14]}}, "on_G₀W₀'s_levels": {"G₀W₀_levels_[binding_eV,kinetic_eV,electrons,make-up]": [[6.1, 35.3, 1, "49% Sc 4s, 40% Sc 3d"], [8.7, 38.7, 2, "74% C 2p"], [9.4, 31.1, 2, "72% C 2p"], [13.2, 25.2, 8, "57% C 2p, 38% H 1s"], [21.0, 33.6, 4, "50% C 2s, 42% H 1s"], [37.8, 56.3, 3, "99% Sc 3p"], [38.6, 56.4, 3, "99% Sc 3p"], [61.2, 32.2, 2, "98% Sc 3s", "DFT's"], [277.9, 435.5, 4, "99% C 1s", "DFT's"]], "BEB_cross_section_Å²": {"8 eV": 0.371, "10 eV": 1.02, "12 eV": 1.95, "15 eV": 3.66, "20 eV": 6.38, "30 eV": 9.72, "50 eV": 11.9, "70 eV": 12.2, "100 eV": 11.5, "200 eV": 8.86, "500 eV": 5.09, "1000 eV": 3.06}, "its_peak": {"eV": 64, "Å²": 12.2}, "BEB_rate_coefficient_for_Maxwellian_electrons_m³_per_s": {"kT = 2 eV": 1.3e-15, "kT = 3 eV": 6.2e-15, "kT = 5 eV": 2.7e-14, "kT = 10 eV": 1.1e-13}, "agreement": "Its first level, at 6.13 eV, is within 1% of ωB97M-V's vertical ionisation energy. Its peak is 11% above that on Hartree–Fock's levels, and its rate at kT = 3 eV is 3% above theirs."}, "in_ωB97M-V": {"dipole_moment_D": 2.38, "mean_polarisability_Å³": 17.0}, "atoms_in_ωB97X-D3(BJ)_Å": "Sc 0.000 0.000 0.000; C 1.344 1.672 -0.354; H 1.234 2.071 -1.372; H 1.162 2.501 0.340; H 2.396 1.376 -0.236; C -1.442 0.175 1.618; H -1.357 1.132 2.147; H -1.310 -0.621 2.364; H -2.475 0.101 1.247", "run_times": ["ωB97X-D3(BJ) relaxations of a neutral species, with its vibrations, and its single points in four functionals and with spin–orbit coupling, and its ions at that structure, its Hartree–Fock orbitals and its dipole in small fields, in PySCF (9 atoms): 538 s on 4 vCPUs (Intel Xeon).", "ωB97X-D3(BJ) single points of a neutral and its cation, with the neutral's Hartree–Fock orbitals and G0W0 levels, in PySCF (9 atoms): 41 s on 4 vCPUs (AMD EPYC)."]}